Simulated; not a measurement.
{"formula": "ZrNb6Cl18", "space_group": "R-3", "property": "relaxed structure and formation energy", "method": {"name": "r²SCAN+rVV10", "program": "dft"}, "notes": ["A learned potential took the relaxation's first steps, and DFT finished it. No distortion of lower symmetry was looked for, except any that an order of spins or orbitals brings, so the crystal may be unstable against one.", "The hull is built from a list of measured and predicted phases of these elements, in the same method. Most of those were relaxed by a learned potential and then loosely by DFT, which in a few left the potential's cell as it was.", "In our tests the cohesive energies of 22 transition metals missed by 0.4 eV per atom on average, and a compound carries its elements' errors in proportion.", "A label such as Cl1 counts that element's sites, in the structure's order.", "Our list of phases has no other structure of this formula, so none was compared."], "caution": "Some of these results are doubtful; see the notes after them.", "values": {"formation_energy_eV_per_atom": -1.731, "energy_above_hull_meV_per_atom": 0, "cohesive_energy_eV_per_atom": 4.54, "band_gap_eV": 0.88, "gap_is_direct": false, "least_direct_gap_eV": 0.94, "density_g_per_cm3": 3.48, "volume_Å3_per_atom": 24.56, "magnetic_order": "none", "dimensions_of_bonding": 3, "is_polar": false, "nearest_neighbours_Å": {"Nb–Cl": 2.45, "Zr–Cl": 2.48}, "neighbours": {"Zr": "6 Cl at 2.48 Å [ZrCl₆ octahedron]", "Nb": "5 Cl (4 at 2.45 and 1 at 2.73 Å) and 4 Nb at 2.89 Å", "Cl1": "1 Zr at 2.48 Å and 1 Nb at 2.73 Å (Zr–Cl–Nb 135°)", "Cl2": "2 Nb at 2.45 Å (72° apart)", "Cl3": "2 Nb at 2.45 Å (72° apart)"}, "lowest_mixture_of_other_formulas": [{"formula": "Nb3Cl7", "space_group": "Cmce", "share_of_atoms": 0.8, "formation_energy_eV_per_atom": -1.604, "structure_is_from": "the Materials Project"}, {"formula": "ZrCl4", "space_group": "P2/c", "share_of_atoms": 0.2, "formation_energy_eV_per_atom": -2.161, "structure_is_from": "the Materials Project"}], "energy_above_that_mixture_meV_per_atom": -16}, "structure": {"cell": {"a": 9.218, "c": 25.033}, "sites": [["Zr", "3a", 0, 0, 0], ["Nb", "18f", 0.0446, 0.1992, 0.5471], ["Cl", "18f", 0.0313, 0.2344, 0.9432], ["Cl", "18f", 0.0487, 0.2462, 0.1678], ["Cl", "18f", 0.0523, 0.2355, 0.3884]], "relaxed_in": "r²SCAN+rVV10", "before_relaxation": {"source": "a guess, made by putting other elements into another crystal's structure, and relaxing or resizing it with learned potentials", "space_group": "R-3", "cell": {"a": 9.398, "c": 25.133}, "sites": [["Zr", "3a", 0, 0, 0], ["Nb", "18f", 0.0473, 0.1969, 0.547], ["Cl", "18f", 0.0237, 0.2275, 0.9429], ["Cl", "18f", 0.0483, 0.2548, 0.1678], ["Cl", "18f", 0.0551, 0.2329, 0.3886]]}}, "notes_on_the_results": {"notes": ["Through its 6 Cl, Zr shares corners with 6 Nb. Through its 5 Cl, Nb shares corners with 1 Zr and 4 Nb (Nb–Cl–Nb 72°).", "The formation energy is relative to ω-Zr (lower in r²SCAN+rVV10 than its usual form), bcc Nb and Cl₂ molecules.", "The relaxed crystal is itself among the listed phases, one built by analogy with a form of LuNb₆Cl₁₈.", "No lower state came from starting with parallel or opposed spins.", "The band gap is indirect, from the zone-boundary point k = (0, 0, 1.5) to the zone-boundary point k = (0.5, 0, 0.5). The least direct gap lies at the zone-boundary point k = (0, 0, 1.5). Here k is in the reciprocal axes of the conventional cell.", "At its size, the gap in r²SCAN+rVV10 is typically 20 to 40% too narrow, by our tests, and can be under half the real one."], "on_the_method": {"known_error": "On compounds with a large volume per atom in our tests, it missed measured formation enthalpies by 0.06 eV per atom and volumes by 1.7% on average. Its competing phases and elements may have used any of our builds. Put on one zero, their energies agreed within 0.13 meV per atom in nine of ten, but about one magnetic run in fifty ended in another state."}}, "run_times": {"relaxation_and_ground_state": ["The learned potential PET-MAD, first guess at the structure, which DFT may not use (25 atoms): 10 s on 4 vCPUs (AMD EPYC).", "r²SCAN+rVV10 single point, 3 runs (25 atoms): from 13 s (16 k-points, spin-polarised) to 37 s (25 k-points, spin-polarised, light settings) on 16 vCPUs (Intel Xeon), summing to 64 s.", "r²SCAN+rVV10 single point (25 atoms, 25 k-points, light settings): 21 s on 4 vCPUs (Intel Xeon).", "r²SCAN+rVV10 relaxation (25 atoms, 3×3×3 k-mesh, 5 steps): 10 s on 16 vCPUs (Intel Xeon).", "r²SCAN+rVV10 single point with band energies, 2 runs (25 atoms, 50 k-points): 13 s (bands at 10 k-points) and 25 s (bands at 40 k-points) on 16 vCPUs (Intel Xeon).", "Together these used 32 vCPU-minutes."]}}